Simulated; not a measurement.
{"formula": "TaNb2W3Mo6", "space_group": "Immm", "property": "Bader charges", "method": {"name": "r²SCAN, with Bader's analysis of the density", "program": "our DFT code", "known_error": "In our tests on over 100 crystals, our DFT code's and VASP's mean charges of an element differed by 0.01 e in the median, and by about 0.3 e at most, in perchlorates, where our DFT code's match a calculation with all the electrons."}, "notes": ["A Bader charge is not an oxidation state: in a salt it's usually smaller, and in an alloy it also counts how the atoms share the space.", "Our own script averages the atoms' charges, and gives any maximum of the density on a bond between two like atoms of a non-metal or metalloid to those atoms.", "Electrons between the atoms, as in an electride, count as an atom's unless the density has a maximum there.", "The values leave out spin–orbit coupling."], "structure": {"cell": {"a": 4.505, "b": 6.377, "c": 13.515}, "sites": [["Ta", "2a", 0, 0, 0], ["Nb", "4i", 0, 0, 0.3331], ["W", "2d", 0.5, 0, 0.5], ["W", "4j", 0.5, 0, 0.1659], ["Mo", "4h", 0, 0.2494, 0.5], ["Mo", "8l", 0, 0.2503, 0.1669]], "relaxed_in": "r²SCAN", "starting_structure": "a calculated one from the Alexandria database"}, "values": {"mean_charges_e": {"Ta": 0.71, "Nb": 0.75, "W": -0.29, "Mo": -0.22}, "mean_basin_volumes_Å3": {"Ta": 14.7, "Nb": 14.0, "W": 17.8, "Mo": 16.4}}, "ground_state": {"method": "r²SCAN", "program": "our DFT code", "energy_above_hull_meV_per_atom": 2, "magnetic_order": "none"}, "run_times": {"this_property": ["Our DFT code, r²SCAN single point with Bader charges (12 atoms, 480 k-points): 21 s on 16 vCPUs (AMD EPYC)."]}}